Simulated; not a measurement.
{"formula": "CsIO3", "space_group": "Pmn2_1", "property": "piezoelectric response", "method": {"name": "r²SCAN, from the Berry phases and stresses of strained cells, the Born charges and the vibrations at Γ, at 0 K", "program": "dft", "known_error": "In our tests of r²SCAN on three crystals like wurtzite, d₃₃ was 2 to 20% from the measured one, and a soft crystal's coefficients, or those whose electrons' and atoms' parts largely cancel, can be much further off."}, "notes": ["The coefficients are the independent ones of one domain, in Voigt's notation, with x along a and y in the plane of a and b. e is for a held strain, and d for a free crystal. Both change sign in the inverted crystal.", "The values leave out spin–orbit coupling.", "The remaining notes are on the crystal's structure and ground state.", "The gap in r²SCAN is typically 20 to 30% too narrow, by our tests."], "caution": "Some of these results are doubtful; see the notes after them.", "structure": {"cell": {"a": 6.644, "b": 4.676, "c": 6.636}, "sites": [["Cs", "2a", 0, 0.0041, 0], ["I", "2a", 0, 0.522, 0.4829], ["O", "2a", 0, 0.9066, 0.5185], ["O", "4b", 0.2095, 0.4865, 0.3095]], "relaxed_in": "r²SCAN", "starting_structure": "a calculated one from the Materials Project"}, "values": {"largest_longitudinal_e_C_per_m2": 0.72, "largest_longitudinal_d_pC_per_N": 23.9, "largest_shear_d_pC_per_N": 42.9, "size_of_hydrostatic_d_pC_per_N": 16.0, "largest_longitudinal_g_mV_m_per_N": 323, "largest_thickness_coupling_k2_percent": 19.6, "largest_shear_thickness_coupling_k2_percent": 25.0, "largest_clamped_film_e31f_C_per_m2": 0.33, "largest_harvesting_figure_GPa": 1.5, "e_C_per_m2": {"e15": -0.48, "e24": -0.14, "e31": -0.38, "e32": -0.03, "e33": -0.65}, "d_pC_per_N": {"d15": -42.9, "d24": -8.7, "d31": -7.9, "d32": 8.8, "d33": -16.9}, "elastic_constants_GPa": {"C11": 46.4, "C12": 17.4, "C13": 9.7, "C22": 38.4, "C23": 13.9, "C33": 41.4, "C44": 15.8, "C55": 11.2, "C66": 18.5}}, "ground_state": {"method": "r²SCAN", "program": "dft", "energy_above_hull_meV_per_atom": 0, "magnetic_order": "none"}, "notes_on_the_results": {"notes": ["The longitudinal e is largest in size along (x, y, z) = (0.59, 0.00, 0.81), at −0.72 C/m². Of that, +0.07 comes from the electrons with the atoms held, and −0.79 from the atoms' shifts.", "A plate's most nearly longitudinal thickness vibration has a coupling k² of up to 19.6%, with the plate's normal along (x, y, z) = (0.58, 0.00, 0.81). Along it, the static permittivity with the cell held is 6.3, and the stiffness against stretching is 38 GPa. A shear thickness vibration's k² is up to 25.0%, with the normal along a. Its motion is along (x, y, z) = (0.00, 0.00, 1.00), with an e of 0.48 C/m² in size and a stiffness at zero field of 11.2 GPa. The static permittivity along that normal is 7.0.", "In a film that its substrate holds in the plane, the transverse coefficient e₃₁,f, which is the charge on its faces for a stretch in the plane, is up to 0.33 C/m² in size, with the film's normal along (x, y, z) = (0.87, 0.22, 0.44). With that normal, e₃₁,f is +0.33 C/m² for a stretch along (x, y, z) = (−0.49, 0.35, 0.80), against +0.16 for one across that. Of the +0.33, −0.20 comes from the electrons with the atoms held, and +0.53 from the atoms' shifts, to which the vibration at 742 cm⁻¹ (87% O and 13% I, by kinetic energy) gives +0.63. The harvesting figure e₃₁,f²/ε is up to 1.5 GPa, with the normal along (x, y, z) = (0.86, 0.23, 0.45), where the film's relative permittivity is 8.4.", "In size, the largest longitudinal d is 23.9 pC/N, along (x, y, z) = (0.71, 0.00, 0.71). The largest voltage coefficient g of a plate with electrodes on its faces, which is d over the free crystal's permittivity, both along its normal, is 323 mV m/N, along (x, y, z) = (0.65, 0.00, 0.76). The largest shear coefficient of any cut is 42.9 pC/N in size, with the field along a, and the shear in a plane that contains the field. The hydrostatic coefficient, which is the polarisation that an equal pressure on all sides gives, is 16.0 pC/N in size. For a field along the polar axis, in whichever sense gives the larger result, the least of the three principal strain coefficients is −8.8 pC/N.", "Without the outer atoms of its molecular groups or complex anions, the crystal is within 0.2 Å of having an inversion centre. So the effect rests on the orientation that those have here."]}, "run_times": {"this_property": ["r²SCAN DFPT Γ-point phonons, permittivity and Born charges with their ground state (10 atoms, 48 k-points, further k-points of its own for the field's response): 19 s on 16 vCPUs (AMD EPYC).", "r²SCAN single point with Berry-phase polarisation, 7 runs (10 atoms, 96 k-points): 10 to 43 s each on 4 vCPUs, summing to 2.4 min.", "Together these used 15 vCPU-minutes."]}}